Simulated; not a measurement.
{"material": "amorphous SiO₂/largely crystalline HfO₂ with an oxide layer of 75% Lu and 25% Zr", "family": "dipole layers between amorphous silica and largely crystalline hafnia", "design": {"dopant": "Lu", "codopant": "Zr", "share": 25}, "added_cations_1e14_per_cm2": {"Lu": 5.44, "Zr": 1.81}, "method": "Learned potentials made this structure. NEP89 quenched the two films, and PET-MAD relaxed them, and then, with every mass set to 25 u, melted the middle of the stack at 5000 K, held it at 3200 K for 4.5 ps, cooled it to 1400 K in 9 ps and then to 100 K, and relaxed it. r²SCAN at 500 eV (PAW, Γ point, dipole correction) then relaxed it for up to 12 steps, towards 0.12 eV/Å. Atoms tagged 0 stayed where the potentials put them, and those tagged 2 moved as one body. The undoped stacks' and crystalline oxides' values were calculated beforehand in the DFT code, with the same PAW files. A threshold shift is the vacuum step of a blank, which is the same stack with a layer of HfO₂, less this stack's.", "check_against_measurements": "This method missed its check: for six elements, differences between mean shifts were 0.32 V off, where 0.25 was allowed and predicting no change gives 0.44. That supports a large change's direction, and not its size. The other quantities are unchecked. No measured shift was compared for Lu. No measured shift was compared for Zr.", "limits": "There is no silicon channel, gate metal or fixed charge, and the layer was put at the interface by hand. The potentials have no explicit long-range electrostatics. PET-MAD's energies favour large dipoles more than r²SCAN's do, so it probably exaggerates differences between layers. The slab's free faces can set its gap. The melt's height is fixed by an assumed volume for each oxide, which the added thickness mostly repeats.", "note": "This is one small glass. Its step scatters from glass to glass by 0.6 to 1.2 V, depending on the layer, so only the mean of many is a prediction. A state's shares are as the DFT code divides it among the atoms, and another division would give other shares.", "zero_of_the_shifts": "The blank only adds HfO₂ to HfO₂, which should shift nothing, yet its vacuum step lies 0.26 ± 0.05 V from that of the stack with no layer, for an unknown cause. So the zero of these shifts is unsure by about that much, and those from the blank were mostly more negative than the measured ones. This layer's mean shift is negative from the blank and positive from the stack with no layer, so the calculation doesn't show which way it moves a threshold.", "threshold_shift_of_all_cells_V": {"mean": -0.255, "standard_error": 0.071, "cells": 127, "mean_from_the_stack_with_no_layer": 0.009}, "r2SCAN": {"vacuum_step_hafnia_less_silica_eV": -1.759, "slab_gap_eV": 4.181, "highest_filled_state_shares": {"Si": 0.01, "O": 0.89, "Hf": 0.01, "Lu": 0.09, "Zr": 0.01}, "lowest_empty_state_shares": {"Si": 0.03, "O": 0.43, "Hf": 0.53, "Lu": 0.01, "Zr": 0.0}, "threshold_shift_V": 0.341, "largest_force_left_eV_per_angstrom": 0.196, "dopants": {"Lu": {"effective_coordination_number": 5.08, "oxygen_bond_angstrom": 2.199, "share_of_its_oxygens_on_Si": 0.55, "share_of_its_oxygens_on_Hf": 0.45}, "Zr": {"effective_coordination_number": 4.82, "oxygen_bond_angstrom": 2.065, "share_of_its_oxygens_on_Si": 0.56, "share_of_its_oxygens_on_Hf": 0.22}}, "Si_O_Si_bridges": 38, "oxygens_on_one_Si": 22, "O_O_bonds": 0}, "structure_from_the_learned_potentials": {"cell_angstrom": [10.5, 10.5, 29.0], "elements": "Si O O Si Si Si Si O O Si Si O Si O O O O O O Si O O Si O O O O Si O Si O Si O O O O O O Si O O O Si O Si O Si Si O Si O Si Si O O Si O O O O O O O Si O Si O O O O O O O O O Hf Hf Hf O O O Hf O Hf O Hf O Hf Hf Hf O O O Hf O O Hf Hf O O Hf Hf O O O Hf O O Hf O O Hf O O O O O Hf Hf O O Hf O O Hf O O Hf Hf O O O O O O O O O O O Hf O O O Lu O O Lu Zr O O Lu Lu O O O O O Lu Zr O O Lu O O", "tags": "000110000011010101110110011001011111011101001111100011011110010010101010121212222212222122112112112121211122111211212122112212222111211211211122111111111111111111111", "positions_angstrom": [[0.76, 0.581, 5.86], [4.452, 4.374, 8.026], [8.65, 3.185, 6.749], [4.308, 2.298, 10.975], [9.744, 3.707, 10.415], [4.683, 7.5, 6.559], [5.706, 1.906, 5.952], [0.191, 9.733, 6.566], [2.17, 0.05, 5.207], [8.631, 1.666, 6.16], [6.475, 7.188, 10.531], [2.442, 8.357, 10.074], [9.533, 9.768, 7.709], [4.18, 3.108, 14.556], [4.379, 6.017, 5.946], [0.295, 4.627, 11.302], [1.183, 1.844, 6.785], [0.107, 10.28, 11.693], [10.099, 10.438, 17.934], [9.811, 9.77, 16.433], [5.341, 3.475, 5.688], [5.88, 10.289, 9.287], [7.537, 5.711, 13.133], [3.704, 10.429, 7.462], [3.813, 7.754, 7.915], [3.318, 9.124, 12.994], [6.757, 6.344, 11.865], [9.352, 4.511, 7.353], [2.787, 3.875, 6.049], [3.334, 3.301, 19.724], [4.206, 8.718, 5.569], [0.198, 5.466, 12.709], [9.998, 10.076, 9.232], [6.925, 4.213, 13.326], [1.446, 6.3, 19.339], [8.041, 0.564, 10.957], [7.197, 1.58, 5.409], [4.875, 7.304, 10.318], [3.251, 4.338, 9.149], [8.3, 3.813, 11.088], [8.646, 0.603, 7.402], [3.777, 3.768, 10.558], [1.56, 3.396, 6.996], [2.054, 3.38, 8.542], [3.478, 7.338, 9.445], [1.948, 3.747, 18.829], [4.808, 9.679, 13.239], [3.674, 1.746, 13.867], [7.215, 8.617, 10.76], [7.62, 7.162, 7.708], [9.89, 1.242, 5.166], [4.726, 0.668, 8.492], [6.657, 10.119, 10.705], [3.45, 1.801, 12.277], [8.622, 8.436, 7.705], [9.754, 0.502, 10.563], [7.156, 6.646, 9.172], [3.91, 1.364, 9.695], [4.637, 0.476, 14.316], [9.582, 4.357, 8.949], [0.354, 4.46, 6.717], [9.869, 3.301, 18.22], [4.675, 0.869, 5.232], [4.265, 4.461, 6.401], [10.104, 2.088, 10.326], [3.661, 10.243, 5.837], [2.793, 5.857, 9.419], [8.454, 5.859, 7.124], [4.468, 6.904, 18.316], [5.608, 1.663, 7.569], [5.856, 2.289, 11.348], [6.298, 7.531, 6.821], [4.806, 10.266, 18.168], [6.426, 1.554, 23.831], [6.156, 1.793, 16.613], [4.988, 1.552, 22.305], [0.918, 1.883, 18.408], [10.243, 5.048, 22.301], [6.1, 10.301, 22.018], [8.87, 5.046, 23.769], [3.574, 6.808, 21.826], [10.238, 1.552, 22.302], [7.523, 8.599, 19.869], [4.985, 8.554, 22.311], [3.572, 10.306, 21.823], [7.573, 10.301, 23.403], [8.832, 3.292, 21.818], [3.422, 10.446, 19.661], [7.576, 6.8, 23.404], [7.576, 3.297, 23.401], [6.396, 8.035, 16.653], [0.819, 4.649, 13.966], [3.614, 8.558, 23.783], [6.048, 1.55, 18.586], [5.866, 5.306, 16.493], [8.826, 6.802, 21.819], [2.532, 10.281, 15.922], [5.986, 8.582, 18.567], [1.174, 8.553, 23.83], [9.631, 5.069, 20.147], [2.323, 6.802, 23.408], [8.665, 3.189, 19.768], [6.109, 3.3, 22.01], [10.15, 1.52, 20.079], [9.451, 6.418, 17.809], [3.109, 7.161, 19.794], [0.859, 3.3, 22.01], [6.431, 5.048, 23.831], [8.79, 10.243, 19.582], [9.064, 0.519, 15.669], [2.248, 8.889, 19.594], [2.325, 3.3, 23.404], [6.929, 3.659, 18.885], [2.48, 1.798, 19.912], [0.852, 6.802, 22.017], [8.374, 4.167, 15.823], [0.85, 10.303, 22.017], [7.848, 6.58, 16.496], [2.321, 10.303, 23.407], [8.866, 8.552, 23.774], [4.748, 8.64, 20.23], [8.828, 6.975, 19.727], [3.616, 1.553, 23.78], [3.581, 3.299, 21.822], [5.491, 5.055, 18.437], [6.101, 6.803, 22.02], [1.179, 5.05, 23.83], [10.237, 8.553, 22.303], [4.992, 5.05, 22.307], [9.134, 5.82, 12.995], [7.07, 6.436, 18.627], [9.978, 8.557, 20.151], [8.822, 10.303, 21.816], [4.914, 1.408, 20.255], [3.378, 5.877, 14.732], [6.426, 8.551, 23.834], [4.126, 4.872, 20.088], [7.297, 10.277, 18.004], [1.173, 1.556, 23.832], [7.165, 6.483, 14.534], [0.503, 5.117, 18.163], [0.765, 9.399, 15.722], [3.62, 5.051, 23.776], [8.866, 1.547, 23.776], [4.996, 7.141, 15.254], [0.963, 6.953, 12.819], [5.823, 8.842, 14.154], [1.749, 7.089, 14.991], [9.493, 2.612, 15.21], [7.638, 1.427, 19.875], [4.421, 3.136, 18.422], [6.285, 3.479, 15.293], [6.894, 0.028, 15.638], [0.805, 2.627, 16.348], [2.307, 1.321, 14.619], [7.202, 1.735, 14.278], [1.373, 5.613, 16.478], [8.89, 8.453, 16.248], [2.267, 4.006, 15.283], [7.617, 2.476, 12.375], [9.499, 2.546, 13.315], [3.298, 8.473, 15.771], [1.582, 8.807, 11.825], [2.318, 0.524, 17.714], [5.578, 10.233, 11.92]]}, "structure_after_r2SCAN": {"cell_angstrom": [10.5, 10.5, 29.0], "elements": "Si O O Si Si Si Si O O Si Si O Si O O O O O O Si O O Si O O O O Si O Si O Si O O O O O O Si O O O Si O Si O Si Si O Si O Si Si O O Si O O O O O O O Si O Si O O O O O O O O O Hf Hf Hf O O O Hf O Hf O Hf O Hf Hf Hf O O O Hf O O Hf Hf O O Hf Hf O O O Hf O O Hf O O Hf O O O O O Hf Hf O O Hf O O Hf O O Hf Hf O O O O O O O O O O O Hf O O O Lu O O Lu Zr O O Lu Lu O O O O O Lu Zr O O Lu O O", "tags": "000110000011010101110110011001011111011101001111100011011110010010101010121212222212222122112112112121211122111211212122112212222111211211211122111111111111111111111", "positions_angstrom": [[0.76, 0.581, 5.86], [4.452, 4.374, 8.026], [8.65, 3.185, 6.749], [4.078, 2.239, 10.974], [9.578, 3.642, 10.39], [4.683, 7.5, 6.559], [5.706, 1.906, 5.952], [0.191, 9.733, 6.566], [2.17, 0.05, 5.207], [8.631, 1.666, 6.16], [6.371, 7.164, 10.461], [2.284, 8.315, 10.01], [9.533, 9.768, 7.709], [3.586, 2.968, 14.468], [4.379, 6.017, 5.946], [0.019, 4.58, 11.365], [1.183, 1.844, 6.785], [-0.033, 10.263, 11.734], [9.334, 10.131, 17.911], [9.14, 9.449, 16.401], [5.341, 3.475, 5.688], [5.868, 10.263, 9.25], [7.149, 5.608, 13.085], [3.704, 10.429, 7.462], [3.813, 7.754, 7.915], [3.168, 9.015, 12.784], [6.502, 6.25, 11.763], [9.352, 4.511, 7.353], [2.787, 3.875, 6.049], [2.624, 2.848, 19.664], [4.206, 8.718, 5.569], [-0.181, 5.436, 12.729], [9.968, 10.053, 9.247], [6.572, 4.093, 13.218], [0.618, 5.928, 19.434], [7.953, 0.523, 10.945], [7.197, 1.58, 5.409], [4.786, 7.397, 10.281], [3.242, 4.341, 9.137], [8.086, 3.63, 10.974], [8.646, 0.603, 7.402], [3.72, 3.756, 10.556], [1.56, 3.396, 6.996], [2.054, 3.38, 8.542], [3.394, 7.354, 9.415], [1.15, 3.391, 18.858], [4.607, 9.628, 13.09], [3.226, 1.577, 13.731], [7.212, 8.538, 10.709], [7.62, 7.162, 7.708], [9.89, 1.242, 5.166], [4.726, 0.668, 8.492], [6.623, 10.026, 10.66], [3.043, 1.734, 12.135], [8.622, 8.436, 7.705], [9.67, 0.48, 10.565], [7.088, 6.601, 9.133], [3.841, 1.333, 9.652], [4.429, 0.504, 14.02], [9.582, 4.357, 8.949], [0.354, 4.46, 6.717], [9.046, 2.978, 18.1], [4.675, 0.869, 5.232], [4.265, 4.461, 6.401], [10.031, 2.054, 10.319], [3.661, 10.243, 5.837], [2.766, 5.851, 9.404], [8.454, 5.859, 7.124], [3.662, 6.61, 18.23], [5.608, 1.663, 7.569], [5.581, 2.143, 11.493], [6.298, 7.531, 6.821], [3.983, 10.06, 18.121], [5.465, 1.294, 23.732], [5.487, 1.652, 16.473], [4.027, 1.292, 22.206], [0.1, 1.567, 18.373], [9.283, 4.788, 22.202], [5.139, 10.041, 21.919], [7.91, 4.787, 23.67], [2.614, 6.548, 21.727], [9.277, 1.292, 22.203], [6.647, 8.334, 19.701], [4.025, 8.294, 22.212], [2.612, 10.046, 21.724], [6.612, 10.041, 23.304], [7.872, 3.032, 21.719], [2.513, 10.109, 19.554], [6.615, 6.54, 23.304], [6.616, 3.037, 23.302], [5.651, 7.677, 16.615], [0.4, 4.712, 14.05], [2.654, 8.298, 23.684], [5.181, 1.343, 18.403], [5.198, 5.055, 16.355], [7.865, 6.542, 21.72], [1.823, 10.038, 15.88], [5.129, 8.323, 18.419], [0.213, 8.293, 23.731], [8.744, 4.759, 20.064], [1.362, 6.542, 23.309], [7.796, 2.894, 19.652], [5.148, 3.041, 21.911], [9.209, 1.252, 20.0], [8.727, 6.137, 17.787], [2.282, 6.849, 19.675], [-0.101, 3.04, 21.911], [5.471, 4.788, 23.732], [7.905, 9.979, 19.46], [8.521, 0.25, 15.612], [1.389, 8.552, 19.355], [1.364, 3.04, 23.305], [6.079, 3.358, 18.747], [1.532, 1.404, 19.878], [-0.108, 6.542, 21.918], [7.753, 4.126, 15.822], [-0.11, 10.043, 21.918], [7.164, 6.203, 16.452], [1.36, 10.043, 23.308], [7.906, 8.292, 23.674], [3.854, 8.39, 20.126], [7.97, 6.684, 19.632], [2.655, 1.293, 23.68], [2.621, 3.039, 21.723], [4.666, 4.77, 18.282], [5.14, 6.543, 21.921], [0.219, 4.79, 23.731], [9.276, 8.293, 22.204], [4.032, 4.79, 22.207], [8.748, 5.752, 13.01], [6.273, 6.072, 18.597], [9.075, 8.305, 20.077], [7.862, 10.043, 21.717], [3.878, 1.508, 20.085], [2.808, 5.682, 14.865], [5.466, 8.291, 23.734], [3.416, 4.499, 20.002], [6.474, 10.048, 17.83], [0.213, 1.296, 23.733], [6.6, 6.328, 14.439], [-0.249, 4.784, 18.175], [0.111, 9.056, 15.73], [2.659, 4.791, 23.676], [7.906, 1.287, 23.677], [4.438, 7.017, 15.022], [0.584, 6.912, 12.817], [5.472, 8.797, 14.154], [1.112, 6.815, 15.082], [8.845, 2.421, 15.263], [6.695, 1.143, 19.761], [3.524, 2.896, 18.124], [5.68, 3.329, 15.122], [6.355, -0.116, 15.555], [0.182, 2.347, 16.297], [1.926, 0.976, 14.489], [6.927, 1.702, 14.314], [0.774, 5.343, 16.602], [8.182, 8.175, 16.218], [1.726, 3.794, 15.367], [7.385, 2.39, 12.341], [9.191, 2.547, 13.408], [2.721, 8.34, 15.613], [1.353, 8.684, 11.764], [1.518, 0.236, 17.665], [5.531, 10.079, 11.846]]}, "run_times": ["melt and quench of 2 cells with the learned potential PET-MAD, 64 runs (165 atoms): 2,137 to 4,841 s each on 4 vCPUs (AMD EPYC, Intel Xeon).", "r²SCAN relaxation, 127 runs (165 atoms): 140 to 736 s each on 16 vCPUs (AMD EPYC, Intel Xeon).", "HSE06 single point, 4 runs (165 atoms): 404 to 910 s each on 16 vCPUs (AMD EPYC, Intel Xeon)."]}